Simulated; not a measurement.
{"formula": "Rb2Ga2P2S9", "space_group": "Pmn2_1", "property": "infrared spectrum", "method": {"name": "r²SCAN+rVV10, from the harmonic vibrations at Γ and the Born charges, with the response to a field in r²SCAN", "program": "dft", "known_error": "In our tests of r²SCAN on 200 measured infrared and Raman lines of 41 crystals, half of the frequencies were within 1.6% and nine in ten within 7%, soft ones worst, but no intensity was compared with a measurement."}, "notes": ["By symmetry, the optical modes are 18A2, seen in Raman spectra alone; and 26A1 + 17B1 + 26B2, seen in both Raman and infrared spectra.", "Only a few kinds of bond are examined in naming a mode's motion, so it may also stretch others.", "The lines are at their harmonic, transverse frequencies. Stability away from Γ wasn't calculated. Intensities are areas, averaged over directions and for a mole of the formula as it's written. A relative one has the largest as 100, and is null where symmetry forbids the line. Brackets give the direction of the field that is absorbed. Only the main shares of the kinetic energy are given.", "The remaining notes are on the crystal's structure and ground state.", "The gap in r²SCAN+rVV10 is typically 20 to 30% too narrow, by our tests."], "values": {"infrared_active_lines": 69, "strongest_line_cm-1": 548, "its_intensity_km_per_mol": 615, "total_intensity_km_per_mol": 3223, "highest_polar_longitudinal_frequency_cm-1": 659, "lines": [{"frequency_cm-1": 30, "symmetry": "A2", "relative_intensity": null, "raman_active": true, "kinetic_energy": "S 43%, Rb 28%, Ga 19%"}, {"frequency_cm-1": 32, "symmetry": "B1 (∥ a)", "relative_intensity": 0, "raman_active": true, "kinetic_energy": "Rb 57%, S 33%"}, {"frequency_cm-1": 34, "symmetry": "B2 (∥ b)", "relative_intensity": 0, "raman_active": true, "kinetic_energy": "S 36%, Rb 33%, Ga 24%"}, {"frequency_cm-1": 42, "symmetry": "A1 (∥ c)", "relative_intensity": 0, "raman_active": true, "kinetic_energy": "Rb 46%, S 40%"}, {"frequency_cm-1": 47, "symmetry": "A2", "relative_intensity": null, "raman_active": true, "kinetic_energy": "Rb 64%, S 19%"}, {"frequency_cm-1": 47, "symmetry": "A1 (∥ c)", "relative_intensity": 0, "raman_active": true, "kinetic_energy": "S 40%, Rb 38%, Ga 17%"}, {"frequency_cm-1": 55, "symmetry": "A2", "relative_intensity": null, "raman_active": true, "kinetic_energy": "Rb 42%, S 36%, Ga 20%"}, {"frequency_cm-1": 56, "symmetry": "B2 (∥ b)", "relative_intensity": 4, "raman_active": true, "kinetic_energy": "Rb 81%"}, {"frequency_cm-1": 57, "symmetry": "A1 (∥ c)", "relative_intensity": 0, "raman_active": true, "kinetic_energy": "Rb 81%"}, {"frequency_cm-1": 57, "symmetry": "B1 (∥ a)", "relative_intensity": 2, "raman_active": true, "kinetic_energy": "Rb 54%, Ga 26%, S 20%"}, {"frequency_cm-1": 64, "symmetry": "B2 (∥ b)", "relative_intensity": 2, "raman_active": true, "kinetic_energy": "Rb 57%, S 31%"}, {"frequency_cm-1": 64, "symmetry": "B1 (∥ a)", "relative_intensity": 2, "raman_active": true, "kinetic_energy": "S 73%"}, {"frequency_cm-1": 65, "symmetry": "A1 (∥ c)", "relative_intensity": 0, "raman_active": true, "kinetic_energy": "Rb 53%, S 30%"}, {"frequency_cm-1": 70, "symmetry": "B2 (∥ b)", "relative_intensity": 2, "raman_active": true, "kinetic_energy": "Rb 70%, S 22%"}, {"frequency_cm-1": 71, "symmetry": "B2 (∥ b)", "relative_intensity": 0, "raman_active": true, "kinetic_energy": "Rb 44%, S 42%"}, {"frequency_cm-1": 71, "symmetry": "A2", "relative_intensity": null, "raman_active": true, "kinetic_energy": "S 53%, Rb 21%, Ga 21%"}, {"frequency_cm-1": 76, "symmetry": "A2", "relative_intensity": null, "raman_active": true, "kinetic_energy": "S 50%, Rb 34%"}, {"frequency_cm-1": 76, "symmetry": "A1 (∥ c)", "relative_intensity": 0, "raman_active": true, "kinetic_energy": "Rb 70%, S 21%"}, {"frequency_cm-1": 82, "symmetry": "A1 (∥ c)", "relative_intensity": 7, "raman_active": true, "kinetic_energy": "Rb 73%"}, {"frequency_cm-1": 83, "symmetry": "B1 (∥ a)", "relative_intensity": 0, "raman_active": true, "kinetic_energy": "Rb 37%, S 36%, Ga 22%"}, {"frequency_cm-1": 85, "symmetry": "B2 (∥ b)", "relative_intensity": 0, "raman_active": true, "kinetic_energy": "Rb 72%, S 18%"}, {"frequency_cm-1": 102, "symmetry": "B1 (∥ a)", "relative_intensity": 1, "raman_active": true, "kinetic_energy": "S 60%, Ga 33%"}, {"frequency_cm-1": 103, "symmetry": "A2", "relative_intensity": null, "raman_active": true, "kinetic_energy": "S 67%, Ga 28%"}, {"frequency_cm-1": 114, "symmetry": "A2", "relative_intensity": null, "raman_active": true, "kinetic_energy": "S 60%, Ga 38%"}, {"frequency_cm-1": 115, "symmetry": "B2 (∥ b)", "relative_intensity": 2, "raman_active": true, "kinetic_energy": "S 87%"}, {"frequency_cm-1": 116, "symmetry": "B1 (∥ a)", "relative_intensity": 0, "raman_active": true, "kinetic_energy": "S 58%, Ga 37%"}, {"frequency_cm-1": 116, "symmetry": "A1 (∥ c)", "relative_intensity": 2, "raman_active": true, "kinetic_energy": "S 87%"}, {"frequency_cm-1": 120, "symmetry": "A1 (∥ c)", "relative_intensity": 0, "raman_active": true, "kinetic_energy": "S 71%, Ga 18%"}, {"frequency_cm-1": 125, "symmetry": "A2", "relative_intensity": null, "raman_active": true, "kinetic_energy": "Ga 50%, S 43%"}, {"frequency_cm-1": 126, "symmetry": "B1 (∥ a)", "relative_intensity": 4, "raman_active": true, "kinetic_energy": "S 57%, Ga 33%"}, {"frequency_cm-1": 126, "symmetry": "B2 (∥ b)", "relative_intensity": 0, "raman_active": true, "kinetic_energy": "S 63%, Ga 24%"}, {"frequency_cm-1": 128, "symmetry": "B1 (∥ a)", "relative_intensity": 5, "raman_active": true, "kinetic_energy": "S 71%, Ga 23%"}, {"frequency_cm-1": 131, "symmetry": "A2", "relative_intensity": null, "raman_active": true, "kinetic_energy": "S 79%", "motion": "bends P₂S₇ groups"}, {"frequency_cm-1": 133, "symmetry": "B2 (∥ b)", "relative_intensity": 1, "raman_active": true, "kinetic_energy": "S 94%", "motion": "bends P₂S₇ groups"}, {"frequency_cm-1": 136, "symmetry": "A1 (∥ c)", "relative_intensity": 0, "raman_active": true, "kinetic_energy": "S 93%", "motion": "bends P₂S₇ groups"}, {"frequency_cm-1": 147, "symmetry": "B2 (∥ b)", "relative_intensity": 3, "raman_active": true, "kinetic_energy": "S 91%", "motion": "bends P₂S₇ groups"}, {"frequency_cm-1": 149, "symmetry": "A1 (∥ c)", "relative_intensity": 0, "raman_active": true, "kinetic_energy": "S 81%", "motion": "bends P₂S₇ groups"}, {"frequency_cm-1": 160, "symmetry": "B2 (∥ b)", "relative_intensity": 0, "raman_active": true, "kinetic_energy": "S 50%, Ga 46%"}, {"frequency_cm-1": 161, "symmetry": "A1 (∥ c)", "relative_intensity": 0, "raman_active": true, "kinetic_energy": "S 58%, Ga 37%"}, {"frequency_cm-1": 164, "symmetry": "A2", "relative_intensity": null, "raman_active": true, "kinetic_energy": "S 87%", "motion": "bends P₂S₇ groups"}, {"frequency_cm-1": 165, "symmetry": "B1 (∥ a)", "relative_intensity": 3, "raman_active": true, "kinetic_energy": "S 86%", "motion": "bends P₂S₇ groups"}, {"frequency_cm-1": 174, "symmetry": "B2 (∥ b)", "relative_intensity": 3, "raman_active": true, "kinetic_energy": "S 79%"}, {"frequency_cm-1": 174, "symmetry": "A1 (∥ c)", "relative_intensity": 1, "raman_active": true, "kinetic_energy": "S 80%"}, {"frequency_cm-1": 188, "symmetry": "B2 (∥ b)", "relative_intensity": 0, "raman_active": true, "kinetic_energy": "S 54%, P 26%, Ga 19%"}, {"frequency_cm-1": 189, "symmetry": "A1 (∥ c)", "relative_intensity": 0, "raman_active": true, "kinetic_energy": "S 52%, P 25%, Ga 22%"}, {"frequency_cm-1": 199, "symmetry": "A2", "relative_intensity": null, "raman_active": true, "kinetic_energy": "S 73%, P 18%", "motion": "bends P₂S₇ groups"}, {"frequency_cm-1": 200, "symmetry": "B1 (∥ a)", "relative_intensity": 0, "raman_active": true, "kinetic_energy": "S 73%, P 18%", "motion": "bends P₂S₇ groups"}, {"frequency_cm-1": 219, "symmetry": "B2 (∥ b)", "relative_intensity": 0, "raman_active": true, "kinetic_energy": "S 72%, P 18%", "motion": "bends P₂S₇ groups"}, {"frequency_cm-1": 221, "symmetry": "A1 (∥ c)", "relative_intensity": 0, "raman_active": true, "kinetic_energy": "S 73%, P 17%", "motion": "bends P₂S₇ groups"}, {"frequency_cm-1": 243, "symmetry": "A2", "relative_intensity": null, "raman_active": true, "kinetic_energy": "S 88%", "motion": "bends P₂S₇ groups"}, {"frequency_cm-1": 246, "symmetry": "B1 (∥ a)", "relative_intensity": 2, "raman_active": true, "kinetic_energy": "S 88%", "motion": "bends P₂S₇ groups"}, {"frequency_cm-1": 248, "symmetry": "B2 (∥ b)", "relative_intensity": 9, "raman_active": true, "kinetic_energy": "S 75%, P 23%", "motion": "bends P₂S₇ groups"}, {"frequency_cm-1": 250, "symmetry": "A1 (∥ c)", "relative_intensity": 2, "raman_active": true, "kinetic_energy": "S 76%, P 21%", "motion": "bends P₂S₇ groups"}, {"frequency_cm-1": 254, "symmetry": "A1 (∥ c)", "relative_intensity": 4, "raman_active": true, "kinetic_energy": "S 74%, P 20%", "motion": "bends P₂S₇ groups"}, {"frequency_cm-1": 257, "symmetry": "B2 (∥ b)", "relative_intensity": 0, "raman_active": true, "kinetic_energy": "S 75%, P 20%", "motion": "bends P₂S₇ groups"}, {"frequency_cm-1": 321, "symmetry": "A2", "relative_intensity": null, "raman_active": true, "kinetic_energy": "S 93%", "motion": "bends P₂S₇ groups"}, {"frequency_cm-1": 321, "symmetry": "B1 (∥ a)", "relative_intensity": 0, "raman_active": true, "kinetic_energy": "S 92%", "motion": "bends P₂S₇ groups"}, {"frequency_cm-1": 330, "symmetry": "A2", "relative_intensity": null, "raman_active": true, "kinetic_energy": "S 80%, Ga 19%", "motion": "bends P₂S₇ groups"}, {"frequency_cm-1": 330, "symmetry": "B1 (∥ a)", "relative_intensity": 0, "raman_active": true, "kinetic_energy": "S 80%, Ga 19%", "motion": "bends P₂S₇ groups"}, {"frequency_cm-1": 335, "symmetry": "A1 (∥ c)", "relative_intensity": 3, "raman_active": true, "kinetic_energy": "S 83%, Ga 16%", "motion": "stretches Ga–S"}, {"frequency_cm-1": 336, "symmetry": "B2 (∥ b)", "relative_intensity": 10, "raman_active": true, "kinetic_energy": "S 83%, Ga 16%", "motion": "stretches Ga–S"}, {"frequency_cm-1": 346, "symmetry": "B2 (∥ b)", "relative_intensity": 0, "raman_active": true, "kinetic_energy": "S 89%", "motion": "bends P₂S₇ groups"}, {"frequency_cm-1": 350, "symmetry": "A1 (∥ c)", "relative_intensity": 0, "raman_active": true, "kinetic_energy": "S 92%", "motion": "bends P₂S₇ groups"}, {"frequency_cm-1": 361, "symmetry": "A1 (∥ c)", "relative_intensity": 6, "raman_active": true, "kinetic_energy": "S 59%, Ga 41%", "motion": "stretches Ga–S"}, {"frequency_cm-1": 362, "symmetry": "B2 (∥ b)", "relative_intensity": 0, "raman_active": true, "kinetic_energy": "S 62%, Ga 38%", "motion": "stretches Ga–S"}, {"frequency_cm-1": 369, "symmetry": "A2", "relative_intensity": null, "raman_active": true, "kinetic_energy": "S 73%, Ga 27%", "motion": "stretches Ga–S"}, {"frequency_cm-1": 369, "symmetry": "B1 (∥ a)", "relative_intensity": 59, "raman_active": true, "kinetic_energy": "S 73%, Ga 27%", "motion": "stretches Ga–S"}, {"frequency_cm-1": 373, "symmetry": "A1 (∥ c)", "relative_intensity": 37, "raman_active": true, "kinetic_energy": "S 65%, Ga 34%", "motion": "stretches Ga–S"}, {"frequency_cm-1": 377, "symmetry": "B2 (∥ b)", "relative_intensity": 7, "raman_active": true, "kinetic_energy": "S 70%, Ga 30%", "motion": "stretches Ga–S"}, {"frequency_cm-1": 392, "symmetry": "A1 (∥ c)", "relative_intensity": 3, "raman_active": true, "kinetic_energy": "S 96%", "motion": "stretches P–S symmetrically"}, {"frequency_cm-1": 393, "symmetry": "B2 (∥ b)", "relative_intensity": 2, "raman_active": true, "kinetic_energy": "S 92%", "motion": "stretches P–S symmetrically"}, {"frequency_cm-1": 398, "symmetry": "A1 (∥ c)", "relative_intensity": 2, "raman_active": true, "kinetic_energy": "S 92%", "motion": "stretches P–S"}, {"frequency_cm-1": 398, "symmetry": "B2 (∥ b)", "relative_intensity": 6, "raman_active": true, "kinetic_energy": "S 92%", "motion": "stretches P–S"}, {"frequency_cm-1": 411, "symmetry": "B1 (∥ a)", "relative_intensity": 45, "raman_active": true, "kinetic_energy": "S 83%, Ga 16%", "motion": "stretches Ga–S"}, {"frequency_cm-1": 412, "symmetry": "A2", "relative_intensity": null, "raman_active": true, "kinetic_energy": "S 83%, Ga 16%", "motion": "stretches Ga–S"}, {"frequency_cm-1": 456, "symmetry": "B2 (∥ b)", "relative_intensity": 28, "raman_active": true, "kinetic_energy": "S 50%, P 49%", "motion": "stretches P–S"}, {"frequency_cm-1": 459, "symmetry": "A1 (∥ c)", "relative_intensity": 10, "raman_active": true, "kinetic_energy": "S 49%, P 49%", "motion": "stretches P–S"}, {"frequency_cm-1": 537, "symmetry": "A2", "relative_intensity": null, "raman_active": true, "kinetic_energy": "P 63%, S 36%", "motion": "stretches P–S antisymmetrically"}, {"frequency_cm-1": 538, "symmetry": "B1 (∥ a)", "relative_intensity": 2, "raman_active": true, "kinetic_energy": "P 63%, S 36%", "motion": "stretches P–S antisymmetrically"}, {"frequency_cm-1": 538, "symmetry": "A1 (∥ c)", "relative_intensity": 19, "raman_active": true, "kinetic_energy": "P 62%, S 37%", "motion": "stretches P–S symmetrically"}, {"frequency_cm-1": 539, "symmetry": "B2 (∥ b)", "relative_intensity": 8, "raman_active": true, "kinetic_energy": "P 62%, S 38%", "motion": "stretches P–S symmetrically"}, {"frequency_cm-1": 547, "symmetry": "A2", "relative_intensity": null, "raman_active": true, "kinetic_energy": "P 62%, S 37%", "motion": "stretches P–S antisymmetrically"}, {"frequency_cm-1": 548, "symmetry": "B1 (∥ a)", "relative_intensity": 100, "raman_active": true, "kinetic_energy": "P 62%, S 37%", "motion": "stretches P–S antisymmetrically"}, {"frequency_cm-1": 628, "symmetry": "A1 (∥ c)", "relative_intensity": 14, "raman_active": true, "kinetic_energy": "P 59%, S 41%", "motion": "stretches P–S antisymmetrically"}, {"frequency_cm-1": 641, "symmetry": "B2 (∥ b)", "relative_intensity": 1, "raman_active": true, "kinetic_energy": "P 60%, S 39%", "motion": "stretches P–S antisymmetrically"}, {"frequency_cm-1": 643, "symmetry": "A1 (∥ c)", "relative_intensity": 52, "raman_active": true, "kinetic_energy": "P 61%, S 38%", "motion": "stretches P–S antisymmetrically"}, {"frequency_cm-1": 651, "symmetry": "B2 (∥ b)", "relative_intensity": 44, "raman_active": true, "kinetic_energy": "P 61%, S 39%", "motion": "stretches P–S antisymmetrically"}]}, "structure": {"cell": {"a": 7.06, "b": 11.841, "c": 9.64}, "sites": [["Rb", "2a", 0, 0.0988, 0], ["Rb", "2a", 0, 0.6135, 0.3413], ["Ga", "4b", 0.2422, 0.2967, 0.3019], ["P", "2a", 0, 0.0563, 0.4227], ["P", "2a", 0, 0.3125, 0.6179], ["S", "2a", 0, 0.1328, 0.6222], ["S", "2a", 0, 0.3468, 0.8176], ["S", "2a", 0, 0.3587, 0.1744], ["S", "2a", 0, 0.6486, 0.6898], ["S", "2a", 0, 0.8945, 0.468], ["S", "4b", 0.242, 0.1005, 0.3171], ["S", "4b", 0.2422, 0.3718, 0.5238]], "relaxed_in": "r²SCAN+rVV10", "starting_structure": "a measured one from the Crystallography Open Database"}, "ground_state": {"method": "r²SCAN+rVV10", "program": "dft", "energy_above_hull_meV_per_atom": 0, "magnetic_order": "none"}, "notes_on_the_results": {"notes": ["The Born charges, as means over directions and each element's atoms, are 1.31 for Rb, 2.18 for Ga, 2.32 for P and −1.29 for S. A line's dipole needn't follow from the mean Born charges, since their principal values run from 0.99 to 1.57 for Rb, from 1.76 to 2.87 for Ga, from 1.70 to 2.60 for P and from −2.70 to −0.65 for S."]}, "run_times": {"this_property": ["r²SCAN+rVV10 finite-difference Γ-point phonons with their ground state (30 atoms, 24 k-points): 11 min on 16 vCPUs (Intel Xeon).", "r²SCAN DFPT permittivity and Born charges with their ground state (30 atoms, 24 k-points, further k-points of its own for the field's response): 3.9 min on 16 vCPUs (Intel Xeon).", "Together these used 3.9 vCPU-hours."]}}